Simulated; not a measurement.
{"formula": "Ta2Nb3Ru", "space_group": "Cmmm", "property": "electric field gradients and quadrupole couplings", "method": {"name": "r²SCAN", "program": "dft", "known_error": "In our tests on 74 crystals, 83 quadrupole couplings of various elements lay typically 10% from the measured ones, and within 25% four times in five, though small ones can be far off."}, "notes": ["The gradients are for atoms at rest. Vzz is the tensor's principal value of largest size. A coupling is the size of eQVzz/h, for the isotope's tabulated quadrupole moment Q (Stone, IAEA, INDC(NDS)-0833, 2021). A site's number counts its element's sites in the structure's order.", "Spin–orbit coupling is left out, which can move the gradients at and beside Ta. In our tests it moved some heavy elements' by next to nothing, and Bi's in Bi₂Se₃ by over half."], "caution": "Some of these results are doubtful; see the notes after them.", "values": {"sites": {"Ta1": {"Vzz_1e21_V_per_m2": 2.96, "asymmetry": 0.81, "isotope": "181Ta", "quadrupole_coupling_size_MHz": 227, "highest_NQR_line_MHz": 45.2}, "Ta2": {"Vzz_1e21_V_per_m2": -15.8, "asymmetry": 0.13, "isotope": "181Ta", "quadrupole_coupling_size_MHz": 1207, "highest_NQR_line_MHz": 258}, "Ta3": {"Vzz_1e21_V_per_m2": 16.6, "asymmetry": 0.11, "isotope": "181Ta", "quadrupole_coupling_size_MHz": 1271, "highest_NQR_line_MHz": 272}, "Nb1": {"Vzz_1e21_V_per_m2": 0.86, "asymmetry": 0.48, "Vzz_axis": "along a", "isotope": "93Nb", "quadrupole_coupling_size_MHz": 6.67, "highest_NQR_line_MHz": 1.09}, "Nb2": {"Vzz_1e21_V_per_m2": 1.78, "asymmetry": 0.18, "Vzz_axis": "at 86° to its shortest bond (to Ru)", "isotope": "93Nb", "quadrupole_coupling_size_MHz": 13.8, "highest_NQR_line_MHz": 2.29}, "Ru": {"Vzz_1e21_V_per_m2": -3.26, "asymmetry": 0.48, "isotope": "101Ru", "quadrupole_coupling_size_MHz": 36.3, "highest_NQR_line_MHz": 10.5}}}, "structure": {"cell": {"a": 4.581, "b": 13.71, "c": 6.559}, "sites": [["Ta", "2a", 0, 0, 0], ["Ta", "2d", 0, 0, 0.5], ["Ta", "4i", 0, 0.3322, 0], ["Nb", "4l", 0, 0.5, 0.255], ["Nb", "8n", 0, 0.1687, 0.257], ["Ru", "4j", 0, 0.3324, 0.5]], "relaxed_in": "r²SCAN", "starting_structure": "a calculated one from the Alexandria database"}, "ground_state": {"method": "r²SCAN", "program": "dft", "energy_above_hull_meV_per_atom": 43, "magnetic_order": "none"}, "notes_on_the_results": {"notes": ["At Nb1, a coarser mesh of k-points changes the gradient by 23%.", "At Nb2, a coarser mesh of k-points changes the gradient by 10%.", "By Löwdin's projections, Nb1's d orbitals hold 4.35 electrons, and dxy + dx²−y² − (dxz + dyz)/2 − dz² is −0.13, with z along the axis of Vzz; Nb2's d orbitals hold 4.30 electrons, and dxy + dx²−y² − (dxz + dyz)/2 − dz² is −0.12, with z along the axis of Vzz. These counts move charge from anions to cations, so they compare only between sites with like neighbours, and to about 0.03 electron. A positive imbalance makes Vzz more positive, but uneven p orbitals, which aren't counted, often outweigh it.", "At Ta1, Ta2, Ta3 and Ru, a coarser mesh of k-points may change the gradient by up to a quarter, or by 0.04 × 10²¹ V/m² where it is small.", "Where the asymmetry is near 1, Vzz's sign and axis say little."]}, "run_times": {"this_property": ["r²SCAN single point with electric field gradients (12 atoms, 900 k-points): 16 s on 16 vCPUs (AMD EPYC).", "r²SCAN single point with electric field gradients (12 atoms, 432 k-points): 32 s on 4 vCPUs (AMD EPYC).", "r²SCAN single point (12 atoms, 432 k-points): 42 s on 4 vCPUs (AMD EPYC).", "Together these used 9.2 vCPU-minutes."]}}